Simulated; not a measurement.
{"formula": "Ag7PbP3S12", "space_group": "P2_1/c", "property": "relaxed structure and ground state", "method": {"name": "AM05", "program": "VASP 6.6.1", "in_general": "The crystal is relaxed with density functional theory in VASP, a plane-wave PAW code, using AM05, a GGA functional, with spin. DFT starts from a learned potential's guess (PET-MAD or PET-OMat) where that lies near the starting structure, and from the starting structure too where the guess goes far. A few collinear magnetic orders are tried wherever a moment survives, and the relaxation keeps the starting symmetry unless such an order lowers it. All this is at 0 K, for perfectly ordered crystals, without zero-point energy, spin–orbit coupling, a Hubbard U or long-range dispersion forces. VASP gives the energies, forces and stresses, and our own optimiser moves the atoms and the cell, with the stress corrected for the finite cutoff.", "caveats": ["Spin–orbit coupling, which is left out, may narrow this gap. In our tests on 186 insulators with lead, pooled over methods from PBE and r²SCAN to hybrids and G₀W₀, it took 0.3 eV off the gap in the median, and up to 1.4."]}, "structure": {"cell": {"a": 10.755, "b": 9.858, "c": 21.176, "beta": 119.17}, "sites": [["Ag", "4e", 0.0262, 0.1085, 0.424], ["Ag", "4e", 0.0336, 0.6089, 0.5667], ["Ag", "4e", 0.3234, 0.1122, 0.2419], ["Ag", "4e", 0.3314, 0.7005, 0.0838], ["Ag", "4e", 0.3523, 0.6371, 0.9121], ["Ag", "4e", 0.3848, 0.5123, 0.5292], ["Ag", "4e", 0.3715, 0.1031, 0.75], ["Pb", "4e", 0.0757, 0.5299, 0.2885], ["P", "4e", 0.0297, 0.7447, 0.4178], ["P", "4e", 0.3122, 0.7458, 0.7292], ["P", "4e", 0.3374, 0.2486, 0.4042], ["S", "4e", 0.0858, 0.2505, 0.6933], ["S", "4e", 0.1074, 0.2504, 0.0418], ["S", "4e", 0.1203, 0.2368, 0.3508], ["S", "4e", 0.1432, 0.5611, 0.4369], ["S", "4e", 0.1796, 0.6026, 0.9591], ["S", "4e", 0.1974, 0.7129, 0.7822], ["S", "4e", 0.2374, 0.583, 0.1639], ["S", "4e", 0.282, 0.5874, 0.6583], ["S", "4e", 0.3827, 0.0684, 0.8685], ["S", "4e", 0.4167, 0.2422, 0.0137], ["S", "4e", 0.4283, 0.0913, 0.3764], ["S", "4e", 0.4779, 0.2421, 0.196]], "relaxed_in": "AM05", "starting_structure": "a measured one from the Crystallography Open Database", "before_relaxation": {"space_group": "P2_1/c", "cell": {"a": 10.74, "b": 9.899, "c": 21.078, "beta": 118.68}, "sites": [["Ag", "4e", 0.0198, 0.1054, 0.4298], ["Ag", "4e", 0.0321, 0.6089, 0.5712], ["Ag", "4e", 0.3215, 0.1099, 0.2414], ["Ag", "4e", 0.3365, 0.6953, 0.0858], ["Ag", "4e", 0.3581, 0.6426, 0.9187], ["Ag", "4e", 0.3824, 0.5097, 0.5307], ["Ag", "4e", 0.3886, 0.1053, 0.7566], ["Pb", "4e", 0.0662, 0.5434, 0.2809], ["P", "4e", 0.0272, 0.7434, 0.417], ["P", "4e", 0.3133, 0.7493, 0.732], ["P", "4e", 0.3305, 0.2486, 0.4052], ["S", "4e", 0.0863, 0.2434, 0.6935], ["S", "4e", 0.1126, 0.2418, 0.0444], ["S", "4e", 0.115, 0.2376, 0.3516], ["S", "4e", 0.1424, 0.567, 0.4332], ["S", "4e", 0.173, 0.6031, 0.9599], ["S", "4e", 0.1973, 0.7095, 0.7837], ["S", "4e", 0.2389, 0.5788, 0.1696], ["S", "4e", 0.286, 0.5947, 0.66], ["S", "4e", 0.3788, 0.0693, 0.8726], ["S", "4e", 0.4021, 0.2494, 0.0137], ["S", "4e", 0.4211, 0.092, 0.3771], ["S", "4e", 0.4795, 0.2376, 0.1927]]}}, "values": {"volume_Å3_per_atom": 21.31, "density_g_per_cm3": 4.88, "band_gap_eV": 1.67, "least_direct_gap_eV": 1.67, "magnetic_order": "none"}, "measured": ["The calculation began from the structure of COD 4344998 (Fan et al., Inorganic Chemistry, 2017, doi:10.1021/acs.inorgchem.6b02667)."], "notes_on_the_results": {"notes": ["Relaxed Ag₇PbP₃S₁₂: space group P2_1/c, 92 atoms in the primitive cell, 21.31 Å³ per atom, 4.88 g/cm³", "Neighbours: Ag1 and Ag3 have 4 S at 2.51 to 2.63 Å and 1 Ag at 2.84 to 2.89 Å [AgS₄ tetrahedron, angles 93 to 124°]. Ag2 has 4 S (3 at 2.43 to 2.51 and 1 at 3.31 Å) and 1 Ag at 2.89 Å [AgS₄, with angles of 76 to 137°; 1 more S at 3.51 Å]. Ag4 has 4 S at 2.52 to 2.82 Å and 1 Ag at 3.21 Å [AgS₄, with angles of 74 to 132°]. Ag5 has 4 S at 2.50 to 2.63 Å [AgS₄ tetrahedron, angles 94 to 121°]. Ag6 has 3 S (1 at 2.42, 1 at 2.44 and 1 at 2.58 Å) and 2 Ag at 3.21 and 3.27 Å [AgS₃, flat, with angles of 101, 104 and 155°]. Ag7 has 5 S (3 at 2.48 to 2.49 and 2 at 3.07 to 3.26 Å) and 1 Ag at 2.84 Å [1 more S at 3.70 Å]. Pb has 8 S at 2.88 to 3.51 Å [1 more S at 3.84 Å]. P1, P2 and P3 have 4 S at 2.03 to 2.11 Å. S1 has 1 P at 2.06 Å, 2 Ag at 2.62 and 3.07 Å and 1 Pb at 2.92 Å. S2, S10 and S12 have 1 P at 2.03 to 2.04 Å and 2 Ag at 2.48 to 2.63 Å. S3 has 1 P at 2.04 Å, 2 Ag at 2.56 and 3.31 Å and 2 Pb at 3.11 and 3.35 Å. S4 and S9 have 1 P at 2.10 to 2.11 Å, 2 Ag at 2.42 to 2.51 Å and 1 Pb at 2.88 to 3.04 Å. S5, S7 and S11 have 1 P at 2.06 to 2.08 Å and 3 Ag at 2.49 to 2.63 Å. S6 has 1 P at 2.06 Å, 1 Ag at 2.54 Å (P–S–Ag 113°) and 1 Pb at 2.89 Å. S8 has 1 P at 2.08 Å and 4 Ag (3 at 2.43 to 2.82 and 1 at 3.26 Å). The shortest Ag–P distance is 3.23 Å, Pb–P 3.68 Å and Ag–Pb 3.88 Å.", "DFT ends in this structure both from the starting structure and from a learned potential's guess.", "Elemental S couldn't be calculated in AM05, so there is no formation energy.", "Magnetism: no moments survive from a start with parallel spins.", "Band gap (AM05): 1.67 eV, direct, at the zone-boundary point k = (0.5, 0, 0). Spin–orbit coupling, which is left out, may narrow this gap. In our tests on 186 insulators with lead, pooled over methods from PBE and r²SCAN to hybrids and G₀W₀, it took 0.3 eV off the gap in the median, and up to 1.4. Here k is in the reciprocal axes of the conventional cell."]}, "run_times": {"this_calculation": ["The learned potential PET-MAD, first guess at the structure, which DFT may not use (92 atoms): 18 s on 4 vCPUs (Intel Xeon).", "VASP, AM05 single point, 3 runs (92 atoms): from 38 min (12 k-points) to 9.9 h (4 k-points, spin-polarised, light settings) on 32 vCPUs (AMD EPYC), summing to 20 h.", "The learned potential PET-OMat, finite-difference Hessian to precondition DFT's relaxation, 2 runs (92 atoms): 29 to 41 s each on 4 vCPUs.", "VASP, AM05 relaxation, 2 runs (92 atoms, 4 k-points): 1.9 h (6 steps) and 2.0 h (5 steps) on 32 vCPUs (AMD EPYC).", "VASP, AM05 single point with band energies (92 atoms, 8 k-points, bands at 71 k-points): 4.2 h on 32 vCPUs (AMD EPYC).", "Together these used 889 vCPU-hours."]}}